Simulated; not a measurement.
{"formula": "(O2)PdF5", "space_group": "P1", "property": "magnetic moments under pressure", "method": {"name": "r²SCAN+rVV10, from cells of slightly less and more volume with the shape and atoms relaxed, at 0 K", "program": "dft", "known_error": "In our tests of r²SCAN on three strongly magnetic metals, the net moment's fall with pressure was within 12% of the measured one in two of them, but three times too small in YFe₂, and in 29 crystals whose d ln m/d ln V was 1 or more, another meta-GGA found no magnetic order in half, and typically differed by a factor of two in the rest."}, "notes": ["Its molecules, chains or layers are only weakly bound to one another, so the modulus, and any slope per GPa, is rough.", "The remaining notes are on the crystal's structure and ground state.", "r²SCAN+rVV10 can give a metal moments that are too large, or that the real one lacks, and can choose the wrong order."], "caution": "Some of these results are doubtful; see the notes after them.", "values": {"log_moment_slope_with_log_volume": null, "hydrostatic_bulk_modulus_GPa": 22.9}, "structure": {"cell": {"a": 3.874, "b": 4.838, "c": 6.399, "alpha": 69.34, "beta": 72.41, "gamma": 66.64}, "sites": [["Pd", "1a", 0, 0, 0], ["O", "1a", 0.2206, 0.5025, 0.4955], ["O", "1a", 0.5139, 0.5071, 0.4951], ["F", "1a", 0.1412, 0.5672, 0.1495], ["F", "1a", 0.1803, 0.9358, 0.7062], ["F", "1a", 0.495, -0.027, 0.0373], ["F", "1a", 0.8214, 0.0658, 0.2938], ["F", "1a", 0.8602, 0.4312, 0.8488]], "relaxed_in": "r²SCAN+rVV10", "starting_structure": "a calculated one from the Alexandria database"}, "ground_state": {"method": "r²SCAN+rVV10", "program": "dft", "energy_above_hull_meV_per_atom": 0, "magnetic_order": "ferromagnetic", "kind_of_order_is_decided_in_this_method": false}, "notes_on_the_results": {"notes": ["With 2% less and more volume (steps of 0.02 in ln V), and the shape and atoms relaxed, in the same magnetic order, the pressure changes by +0.55 and −0.37 GPa, which is a bulk modulus of 22.9 GPa. Each 1% of volume changes a by 0.17%, b by 0.42% and c by 0.34%, and the angles too.", "The integral of the spin density's size, which is 0.19 μB per atom, changes by −3.19% when squeezed and by +10.06% when stretched. Those make no single slope, as where the spin state changes. The squeezed side alone gives a d ln m/d ln V of 1.60 and the stretched side 5.03, and neither counts as a result.", "Its elastic constants give a hydrostatic bulk modulus of 24.4 GPa instead, so the modulus and any slopes are rough.", "The remaining notes are on the crystal's structure and ground state.", "The magnetic order is undecided, since the lowest states are too close to rank with confidence.", "The crystal's O₂ or O₃ groups have unpaired electrons, which r²SCAN+rVV10 spreads into a band. The superoxides of K, Rb and Cs are really insulators (Kováčik et al., 2012, arXiv:1206.1423), and this crystal may well be one too."]}, "run_times": {"this_property": ["r²SCAN+rVV10 relaxation in a fixed cell, 11 runs (8 atoms, 910 k-points, spin-polarised): from 68 s (2 steps) to 2.7 min (5 steps) on 16 vCPUs (AMD EPYC), summing to 21 min."]}}